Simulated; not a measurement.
{"formula": "Cd4MnSeS4", "space_group": "I-4", "property": "refractive index and optical absorption", "method": {"name": "r²SCAN+rVV10 by independent particles, moved to HSE06's gap, without excitons, local fields, phonons or spin–orbit coupling", "program": "dft", "known_error": "We have no test on magnets, and in our tests on 54 other crystals with direct gaps over 1.2 eV, it missed the refractive index measured below the gap by 3% on average."}, "notes": ["In a magnet one shift for all transitions is crude, and those within an ion's own shell, which colour many such crystals, are missing.", "The onsets share the error of HSE06's gap. In our tests on eight chalcogenides of divalent manganese, HSE06 missed the measured gap by 0.3 eV on average, and was about 1 eV too narrow in the one oxide.", "The remaining notes are on the crystal's structure and ground state.", "Without a U, the gap in r²SCAN+rVV10 of a compound with moments on an open d shell can be several times too narrow.", "r²SCAN+rVV10 can choose the wrong magnetic order, or give one to a crystal that really has none."], "structure": {"cell": {"a": 9.235, "c": 5.836}, "sites": [["Cd", "8g", 0.1044, 0.2923, 0.5109], ["Mn", "2a", 0, 0, 0], ["Se", "2c", 0, 0.5, 0.25], ["S", "8g", 0.0953, 0.8093, 0.761]], "relaxed_in": "r²SCAN+rVV10", "starting_structure": "a calculated one, made by putting other elements into a structure from the Materials Project or the Crystallography Open Database and relaxing it with the learned potential PET-OMat"}, "values": {"refractive_index_at_long_wavelengths": 2.32, "electronic_permittivity": 5.39, "refractive_index_at_589_nm": 2.52, "refractive_index_at_589_nm_by_polarisation": {"across c": 2.53, "along c": 2.52}, "birefringence_at_long_wavelengths": 0.002, "birefringence_at_589_nm": 0.01, "abbe_number": null, "onset_of_direct_absorption_at_1_per_μm_eV": 2.25, "onset_above_band_gap_eV": 0.03, "onset_of_direct_absorption_at_10_per_μm_eV": 3.47, "direct_absorption_at_589_nm_per_μm": 0, "efficiency_of_an_ideal_solar_cell_0.5_μm_thick_by_direct_absorption_percent": 17.2}, "ground_state": {"method": "r²SCAN+rVV10", "program": "dft", "energy_above_hull_meV_per_atom": 13, "magnetic_order": "antiferromagnetic"}, "notes_on_the_results": {"notes": ["Every transition is moved up by 0.73 eV, which makes the least direct gap 2.22 eV, as in HSE06. That is also its band gap.", "The transition across r²SCAN+rVV10's least direct gap is allowed: its Kane energy 2|p|²/m is 3.81 eV, as a mean over polarisations (5.7 across c and 0.00 along c). That is summed over the 2 transitions within about 0.03 eV of the lowest. Another strong transition lies only 0.04 eV higher, and isn't counted.", "The polarisations' onsets lie close together: their spread, from where one reaches 1 per μm to where all do, is 0.03 eV.", "Up to 9 eV, the mean ε₂, smoothed by 0.1 eV, has peaks of 6.6 at 5.5 eV, 7.5 at 7.0 eV and 7.2 at 8.2 eV.", "The mean index rises by 0.1286 from 656 to 486 nm, for an Abbe number of 11.9, which doesn't count, since the crystal absorbs at or near those wavelengths.", "Sunlight (AM1.5G) offers 10.3 mA/cm² above the band gap of 2.22 eV, of which a film 500 nm thick on a mirror, with no reflection at its front, absorbs 9.7. With only the radiative loss of a perfect absorber with that gap, a film's efficiency would be 17.2%."]}, "run_times": {"this_property": ["HSE06 single point (20 atoms, 16 k-points, spin-polarised): 71 s on 16 vCPUs (Intel Xeon).", "r²SCAN+rVV10 single point with independent-particle optics (20 atoms, 80 k-points, 20-point k-mesh for the optics, 236 bands, k·p interpolation between the k-points, spin-polarised): 1.7 min on 16 vCPUs (Intel Xeon).", "r²SCAN+rVV10 single point with independent-particle optics (20 atoms, 80 k-points, 1 k-point for the optics, 40 empty bands, spin-polarised): 65 s on 16 vCPUs (Intel Xeon).", "Together these used 63 vCPU-minutes."]}}